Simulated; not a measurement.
{"formula": "SnO", "space_group": "P4/nmm", "property": "lattice thermal conductivity", "of": {"temperature_K": 300}, "method": {"name": "the phonons' Boltzmann equation with three-phonon, four-phonon and isotope scattering but none by electrons, and wave-like tunnelling between branches, on forces from r²SCAN+rVV10", "program": "The DFT code, phono3py 4.13 and FourPhonon 1.3, with our own scripts for the force constants and the isotopes' scattering", "known_error": "In our test of r²SCAN+rVV10 near 300 K on 14 crystals of layers or chains, and none of molecules, it was typically a factor of 1.4 from the measured value, and mostly too high. None of those was a metal or a magnet, or held hydrogen. Our tests used an earlier version of our scripts."}, "notes": ["The conductivity is a mean over directions, for the perfect lattice as it is at 0 K, whether or not that survives to this temperature.", "The force constants were fitted to the forces in 96 randomly displaced supercells, without the long-range forces of Born charges, which need a gap.", "Across weak bonds the value is the least sure: in three layered crystals, other random supercells moved it by 11 to 24%, and the ratio of the best direction to the worst by up to 37%.", "The strongest bonds set the cubic forces' share, which says little of a loosely held atom.", "The carriers' medians are weighted by the heat that each mode carries, and that of the free path needn't be the product of the other two. These medians follow whichever modes still carry the heat, so more scattering can raise them.", "The carriers' speed along a direction is only its part that way, and the figures that name no direction are of the mean.", "Branches are counted from the lowest at each wavevector.", "The phonons' mesh has 3,757 wavevectors, and a listed mode's share of the heat is that of all its equivalent wavevectors together. The modes nearest Γ also stand for the longer waves that the mesh misses, so their shares, and those of the lowest frequencies, depend on the mesh.", "Tunnelling between branches is in the conductivity, and is left out of the shares of the heat and of the medians. Tunnelling isn't calculated again for any figure in grains, with one isotope or without four-phonon scattering.", "The grains' walls are taken to scatter every phonon.", "The heat capacity and the diffusivity too are the vibrations' alone.", "The supercells' electrons are smeared by 0.2 eV, which weakens any anomaly that comes from the Fermi surface.", "Wavevectors q are in the reciprocal axes of the conventional cell.", "The values leave out spin–orbit coupling."], "caution": "Some of these results are doubtful; see the notes after them.", "values": {"conductivity_W_per_m_K": 9.2, "conductivity_by_axis_W_per_m_K": {"a": 12, "b": 12, "c": 3.6}, "isotopically_pure_conductivity_W_per_m_K": 9.3, "conductivity_in_100_nm_grains_W_per_m_K": 6.5, "lattice_thermal_diffusivity_mm2_per_s": 4.4, "isochoric_heat_capacity_MJ_per_m3_K": 2.08, "heat_carriers": {"median_free_path_nm": 30, "median_speed_km_per_s": 2.4, "median_lifetime_ps": 13, "percent_of_heat_capacity_that_carries_half_the_heat": 3.5}, "heat_carriers_along_the_best_direction": {"median_speed_km_per_s": 2.1, "median_lifetime_ps": 11, "percent_of_heat_capacity_that_carries_half_the_heat": 2.5}, "heat_carriers_along_the_worst_direction": {"median_speed_km_per_s": 1.4, "median_lifetime_ps": 33, "percent_of_heat_capacity_that_carries_half_the_heat": 0.47}, "frequency_below_which_heat_is_carried_cm-1": {"50%": 56, "90%": 278}, "percent_of_heat_by_frequency_cm-1": {"0 to 50": 44, "50 to 100": 36, "100 to 150": 6, "150 to 200": 1, "200 to 250": 1, "250 to 300": 3, "300 to 350": 4, "over 350": 5}, "percent_of_heat_by_branch": {"1": 31, "2": 30, "3": 21, "4": 2, "5": 2, "6": 0, "7 to 12": 13}, "modes_that_carry_the_most_heat": [{"branch": 2, "at": "q = (1/17, 0, 1/13)", "equivalent_wavevectors": 8, "frequency_cm-1": 23, "speed_km_per_s": 3.2, "lifetime_ps": 75, "percent_of_heat": 1.8}, {"branch": 1, "at": "q = (1/17, 0, 0)", "equivalent_wavevectors": 4, "frequency_cm-1": 13, "speed_km_per_s": 2.5, "lifetime_ps": 200, "percent_of_heat": 1.7}, {"branch": 2, "at": "q = (1/17, 0, 0)", "equivalent_wavevectors": 4, "frequency_cm-1": 19, "speed_km_per_s": 3.6, "lifetime_ps": 89, "percent_of_heat": 1.5}, {"branch": 1, "at": "q = (2/17, 1/17, 1/13)", "equivalent_wavevectors": 16, "frequency_cm-1": 24, "speed_km_per_s": 3.4, "lifetime_ps": 36, "percent_of_heat": 1.4}, {"branch": 3, "at": "q = (1/17, 0, 1/13)", "equivalent_wavevectors": 8, "frequency_cm-1": 26, "speed_km_per_s": 3.5, "lifetime_ps": 40, "percent_of_heat": 1.2}, {"branch": 1, "at": "q = (2/17, 1/17, 0)", "equivalent_wavevectors": 8, "frequency_cm-1": 22, "speed_km_per_s": 4.6, "lifetime_ps": 30, "percent_of_heat": 1.1}, {"branch": 2, "at": "q = (2/17, 1/17, 1/13)", "equivalent_wavevectors": 16, "frequency_cm-1": 30, "speed_km_per_s": 2.3, "lifetime_ps": 60, "percent_of_heat": 1.1}, {"branch": 2, "at": "q = (2/17, 1/17, 2/13)", "equivalent_wavevectors": 16, "frequency_cm-1": 35, "speed_km_per_s": 2.8, "lifetime_ps": 38, "percent_of_heat": 1.0}], "heat_capacity_weighted_anharmonic_linewidth_percent_of_frequency": 4.1, "cubic_forces_at_classical_thermal_displacements_percent_of_harmonic": 17, "four_phonon_percent_of_heat_carrying_phonons_scattering": 6, "tunnelling_percent_of_conductivity": 2}, "structure": {"origin_choice": 2, "cell": {"a": 3.794, "c": 4.768}, "sites": [["Sn", "2c", 0.25, 0.25, 0.2403], ["O", "2a", 0.75, 0.25, 0]], "relaxed_in": "r²SCAN+rVV10", "starting_structure": "a measured one from the Crystallography Open Database"}, "ground_state": {"method": "r²SCAN+rVV10", "program": "dft", "energy_above_hull_meV_per_atom": 39, "magnetic_order": "none"}, "notes_on_the_results": {"notes": ["The isotopes' scattering is by Tamura's formula, with each atom's density of modes from our own sum over 83,333 wavevectors, in place of phono3py's widths.", "In r²SCAN+rVV10 the crystal has no gap, or one of under 0.1 eV. Heat that electrons carry, which is most of a good metal's, is left out, and so is their scattering of phonons. In our test, InAs, InSb and black phosphorus, whose calculated gaps are under 0.1 eV, came within 13% of their measured conductivities. Cu, TiC and θ-TaN came within 15% of the lattice's part in published calculations that have that scattering, but W was 4 times as high. Al was about 2 to 3.5 times as high as published even without it.", "The conductivity would be 6% higher without four-phonon scattering, and 3% lower in the relaxation-time approximation.", "Our own correction for the longest sound waves, which phono3py's mesh samples poorly, gives 6% of the conductivity.", "At 300 K its phonons are strongly damped. Heat then also shifts their frequencies, which is left out, and can change the value by a third or more.", "A separate calculation of its harmonic spectrum, by frozen waves, found no imaginary mode at its own wavevectors.", "The remaining notes are on the crystal's structure and ground state.", "Only estimates put some other structures of this formula higher, so one may still be lower. They rest partly on a stored DFT result in the DFT code's r²SCAN+rVV10, and partly on structures that a learned potential relaxed, and DFT didn't.", "The ground state's bands, in r²SCAN+rVV10, touch or overlap only slightly, and that functional can close a real gap."]}, "run_times": {"this_property": ["Drawing of randomly displaced supercells: 1 s on 4 vCPUs (AMD EPYC).", "r²SCAN+rVV10 single point, 100 runs: from 61 s (16 atoms, 60 k-points) to 8.0 min (32 atoms, 80 k-points) on 4 vCPUs (Intel Xeon), summing to 5.0 h.", "phono3py and FourPhonon, phonon Boltzmann transport with three-phonon scattering and randomly sampled four-phonon processes, after a fit of force constants to given forces (4 atoms, 3,757 three-phonon q-points): 3.1 min on 16 vCPUs (AMD EPYC).", "Together these used 21 vCPU-hours."]}}